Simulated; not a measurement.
{"material": "amorphous Y₀.₈Hf₀.₂O₁.₁₆N₀.₂₉ on GaN", "family": "amorphous insulators on GaN and silicon carbide", "design": {"channel": "GaN", "host": "Y", "guest": "Hf", "share": 0.2, "nitrogen": 0.2}, "what": "one periodic stack of amorphous Y₀.₈Hf₀.₂O₁.₁₆N₀.₂₉ and GaN(0001), with two interfaces", "formula": "Ga120Hf9Y34H18N134O57", "method": "Quenched from the melt with the learned potential PET-MAD, and partly relaxed in r²SCAN with the channel's inner planes held. The barriers use this stack's line-up, HSE06 edges for the channel, and dielectric-dependent PBE0 edges for the vibrating glass. The channel is two mirrored halves, whose backs are capped with hydrogen and face each other across a gap.", "check_against_measurements": {"summary": "Barriers for holes were compared with 18 photoemission values from three groups, mostly of simple oxides on GaN. A change of insulator within one group's values was 0.63 eV off, against 1.03 eV for predicting no change, but among the metal oxides alone it was hardly better than predicting no change. Barriers for electrons failed the same check (1.6 eV off, no better than no change), and oxynitrides, the interface's own dipole and the other properties are unchecked.", "properties": {"barrier for holes": {"bar": "missed, with an error in a change of 0.63 eV, where 0.5 was allowed and predicting no change gives 1.03", "least_change_taken_as_resolved": "0.65 eV"}}, "failed": {"barrier for electrons": "an error in a change of 1.63 eV, against a bar of 0.50 and 1.60 for predicting no change"}}, "known_limit": "Against 12 measured cases on GaN and SiC, ten of this method's conduction edges were within about 0.8 eV, as often high as low. MgO's was about 3 eV too low, and that of an oxide of Al and Ti 1.5 eV too high. So a change in the barrier for electrons between insulators was no better than predicting none.", "caveats": ["By our own rule, a cell is partly crystallised if its cations' strongest Bragg peak is over half a perfect crystal's. Glassy ones have 0.15 to 0.4 of it, and some lie between.", "The hybrid's gaps of these glasses can miss those of real films by about 2 eV either way. Silica's is 9.9 eV against a measured 8.9 (Afanas'ev and Stesmans, 2000), and MgO's barriers on GaN are 2.3 eV for holes and 0.1 for electrons, against a measured 1.2 and 2.8 (Supardan and colleagues, 2019)."], "quench_ps": 13.8, "partly_crystallised": false, "strongest_bragg_peak_of_the_cations": 0.299, "barriers_ev": {"electrons": 1.539, "holes": -0.44}, "r2scan_gap_at_one_k_point_ev": 1.111, "largest_force_left_ev_angstrom": 0.035, "structure_from_learned_potential": {"lattice_angstrom": [[9.567, 5.524, 0.0], [-9.567, 5.524, 0.0], [0.0, 0.0, 47.594]], "sites_fractional": [["Ga", 0.001, 0.5022, 0.5913], ["Ga", 0.1679, 0.8389, 0.5903], ["Ga", 0.0004, 0.0002, 0.5886], ["Ga", 0.1655, 0.3302, 0.5893], ["Ga", 0.3329, 0.6662, 0.5817], ["Ga", 0.3324, 0.1684, 0.5897], ["Ga", 0.5024, 0.5034, 0.5896], ["Ga", 0.6631, 0.8323, 0.5906], ["Ga", 0.4968, 0.0029, 0.5903], ["Ga", 0.6677, 0.3371, 0.5883], ["Ga", 0.836, 0.6691, 0.5889], ["Ga", 0.8359, 0.1711, 0.5888], ["N", 0.1669, 0.6706, 0.5767], ["N", 0.3322, 0.0018, 0.576], ["N", 0.166, 0.1659, 0.5754], ["N", 0.3327, 0.4991, 0.5755], ["N", 0.499, 0.8363, 0.5762], ["N", 0.4992, 0.3356, 0.576], ["N", 0.6682, 0.6696, 0.5764], ["N", 0.8305, 0.9999, 0.5766], ["N", 0.6657, 0.1664, 0.5763], ["N", 0.8374, 0.5029, 0.5758], ["N", 0.0024, 0.8344, 0.5755], ["N", 0.0024, 0.3376, 0.5761], ["Ga", 0.1643, 0.6671, 0.5344], ["Ga", 0.333, 0.0003, 0.535], ["Ga", 0.1667, 0.1661, 0.5347], ["Ga", 0.3332, 0.4977, 0.5339], ["Ga", 0.5022, 0.836, 0.5342], ["Ga", 0.4997, 0.3332, 0.535], ["Ga", 0.6672, 0.6672, 0.5351], ["Ga", 0.8332, 0.0, 0.5352], ["Ga", 0.6667, 0.1667, 0.535], ["Ga", 0.8341, 0.5004, 0.535], ["Ga", 0.0004, 0.8335, 0.5347], ["Ga", 0.0003, 0.3342, 0.5351], ["N", 0.0, 0.5, 0.5215], ["N", 0.1667, 0.8333, 0.5215], ["N", 0.0, 0.0, 0.5215], ["N", 0.1667, 0.3333, 0.5215], ["N", 0.3333, 0.6667, 0.5215], ["N", 0.3333, 0.1667, 0.5215], ["N", 0.5, 0.5, 0.5215], ["N", 0.6667, 0.8333, 0.5215], ["N", 0.5, 0.0, 0.5215], ["N", 0.6667, 0.3333, 0.5215], ["N", 0.8333, 0.6667, 0.5215], ["N", 0.8333, 0.1667, 0.5215], ["Ga", 0.0, 0.5, 0.4804], ["Ga", 0.1667, 0.8333, 0.4804], ["Ga", 0.0, 0.0, 0.4804], ["Ga", 0.1667, 0.3333, 0.4804], ["Ga", 0.3333, 0.6667, 0.4804], ["Ga", 0.3333, 0.1667, 0.4804], ["Ga", 0.5, 0.5, 0.4804], ["Ga", 0.6667, 0.8333, 0.4804], ["Ga", 0.5, 0.0, 0.4804], ["Ga", 0.6667, 0.3333, 0.4804], ["Ga", 0.8333, 0.6667, 0.4804], ["Ga", 0.8333, 0.1667, 0.4804], ["N", 0.1667, 0.6667, 0.4669], ["N", 0.3333, 1.0, 0.4669], ["N", 0.1667, 0.1667, 0.4669], ["N", 0.3333, 0.5, 0.4669], ["N", 0.5, 0.8333, 0.4669], ["N", 0.5, 0.3333, 0.4669], ["N", 0.6667, 0.6667, 0.4669], ["N", 0.8333, 1.0, 0.4669], ["N", 0.6667, 0.1667, 0.4669], ["N", 0.8333, 0.5, 0.4669], ["N", 0.0, 0.8333, 0.4669], ["N", 1.0, 0.3333, 0.4669], ["Ga", 0.1667, 0.6667, 0.4258], ["Ga", 0.3333, 1.0, 0.4258], ["Ga", 0.1667, 0.1667, 0.4258], ["Ga", 0.3333, 0.5, 0.4258], ["Ga", 0.5, 0.8333, 0.4258], ["Ga", 0.5, 0.3333, 0.4258], ["Ga", 0.6667, 0.6667, 0.4258], ["Ga", 0.8333, 1.0, 0.4258], ["Ga", 0.6667, 0.1667, 0.4258], ["Ga", 0.8333, 0.5, 0.4258], ["Ga", 0.0, 0.8333, 0.4258], ["Ga", 1.0, 0.3333, 0.4258], ["N", 0.0, 0.5, 0.4124], ["N", 0.1667, 0.8333, 0.4124], ["N", 0.0, 0.0, 0.4124], ["N", 0.1667, 0.3333, 0.4124], ["N", 0.3333, 0.6667, 0.4124], ["N", 0.3333, 0.1667, 0.4124], ["N", 0.5, 0.5, 0.4124], ["N", 0.6667, 0.8333, 0.4124], ["N", 0.5, 0.0, 0.4124], ["N", 0.6667, 0.3333, 0.4124], ["N", 0.8333, 0.6667, 0.4124], ["N", 0.8333, 0.1667, 0.4124], ["Ga", 0.0, 0.5, 0.3712], ["Ga", 0.1667, 0.8333, 0.3712], ["Ga", 0.0, 0.0, 0.3712], ["Ga", 0.1667, 0.3333, 0.3712], ["Ga", 0.3333, 0.6667, 0.3712], ["Ga", 0.3333, 0.1667, 0.3712], ["Ga", 0.5, 0.5, 0.3712], ["Ga", 0.6667, 0.8333, 0.3712], ["Ga", 0.5, 0.0, 0.3712], ["Ga", 0.6667, 0.3333, 0.3712], ["Ga", 0.8333, 0.6667, 0.3712], ["Ga", 0.8333, 0.1667, 0.3712], ["N", 0.1667, 0.6667, 0.3578], ["N", 0.3333, 1.0, 0.3578], ["N", 0.1667, 0.1667, 0.3578], ["N", 0.3333, 0.5, 0.3578], ["N", 0.5, 0.8333, 0.3578], ["N", 0.5, 0.3333, 0.3578], ["N", 0.6667, 0.6667, 0.3578], ["N", 0.8333, 1.0, 0.3578], ["N", 0.6667, 0.1667, 0.3578], ["N", 0.8333, 0.5, 0.3578], ["N", 0.0, 0.8333, 0.3578], ["N", 1.0, 0.3333, 0.3578], ["H", 0.3333, 1.0, 0.3364], ["H", 0.1667, 0.1667, 0.3364], ["H", 0.3333, 0.5, 0.3364], ["H", 0.5, 0.8333, 0.3364], ["H", 0.6667, 0.6667, 0.3364], ["H", 0.6667, 0.1667, 0.3364], ["H", 0.8333, 0.5, 0.3364], ["H", 0.0, 0.8333, 0.3364], ["H", 1.0, 0.3333, 0.3364], ["Ga", 0.9985, 0.4977, 0.999], ["Ga", 0.1646, 0.8306, 0.9982], ["Ga", 0.9995, 0.0011, 0.0068], ["Ga", 0.1668, 0.3415, 0.9974], ["Ga", 0.3358, 0.6758, 0.9974], ["Ga", 0.3344, 0.1662, 0.0013], ["Ga", 0.4952, 0.5015, 0.9976], ["Ga", 0.6665, 0.8292, 0.9975], ["Ga", 0.5022, 0.002, 0.0023], ["Ga", 0.6664, 0.3343, 0.0079], ["Ga", 0.8267, 0.663, 0.0005], ["Ga", 0.8339, 0.1686, 0.9995], ["N", 0.1625, 0.6661, 0.0127], ["N", 0.3295, 0.9963, 0.0137], ["N", 0.167, 0.1714, 0.0123], ["N", 0.3318, 0.5032, 0.0129], ["N", 0.5069, 0.8375, 0.0135], ["N", 0.4991, 0.3361, 0.0138], ["N", 0.6624, 0.6646, 0.0133], ["N", 0.8308, 0.9987, 0.013], ["N", 0.6697, 0.1692, 0.015], ["N", 0.8341, 0.5013, 0.0144], ["N", 0.998, 0.8318, 0.0128], ["N", 0.9995, 0.3331, 0.0132], ["Ga", 0.1671, 0.6665, 0.0538], ["Ga", 0.3323, 0.9985, 0.0547], ["Ga", 0.168, 0.1698, 0.0549], ["Ga", 0.3332, 0.5011, 0.0536], ["Ga", 0.5006, 0.8323, 0.0542], ["Ga", 0.4988, 0.3349, 0.0554], ["Ga", 0.6652, 0.6664, 0.0542], ["Ga", 0.8305, 0.9991, 0.0549], ["Ga", 0.6673, 0.1656, 0.056], ["Ga", 0.8358, 0.5017, 0.0556], ["Ga", 0.0005, 0.8316, 0.055], ["Ga", 0.0007, 0.3338, 0.0541], ["N", 0.0, 0.5, 0.068], ["N", 0.1667, 0.8333, 0.068], ["N", 0.0, 0.0, 0.068], ["N", 0.1667, 0.3333, 0.068], ["N", 0.3333, 0.6667, 0.068], ["N", 0.3333, 0.1667, 0.068], ["N", 0.5, 0.5, 0.068], ["N", 0.6667, 0.8333, 0.068], ["N", 0.5, 0.0, 0.068], ["N", 0.6667, 0.3333, 0.068], ["N", 0.8333, 0.6667, 0.068], ["N", 0.8333, 0.1667, 0.068], ["Ga", 0.0, 0.5, 0.1091], ["Ga", 0.1667, 0.8333, 0.1091], ["Ga", 0.0, 0.0, 0.1091], ["Ga", 0.1667, 0.3333, 0.1091], ["Ga", 0.3333, 0.6667, 0.1091], ["Ga", 0.3333, 0.1667, 0.1091], ["Ga", 0.5, 0.5, 0.1091], ["Ga", 0.6667, 0.8333, 0.1091], ["Ga", 0.5, 0.0, 0.1091], ["Ga", 0.6667, 0.3333, 0.1091], ["Ga", 0.8333, 0.6667, 0.1091], ["Ga", 0.8333, 0.1667, 0.1091], ["N", 0.1667, 0.6667, 0.1226], ["N", 0.3333, 1.0, 0.1226], ["N", 0.1667, 0.1667, 0.1226], ["N", 0.3333, 0.5, 0.1226], ["N", 0.5, 0.8333, 0.1226], ["N", 0.5, 0.3333, 0.1226], ["N", 0.6667, 0.6667, 0.1226], ["N", 0.8333, 1.0, 0.1226], ["N", 0.6667, 0.1667, 0.1226], ["N", 0.8333, 0.5, 0.1226], ["N", 0.0, 0.8333, 0.1226], ["N", 1.0, 0.3333, 0.1226], ["Ga", 0.1667, 0.6667, 0.1637], ["Ga", 0.3333, 1.0, 0.1637], ["Ga", 0.1667, 0.1667, 0.1637], ["Ga", 0.3333, 0.5, 0.1637], ["Ga", 0.5, 0.8333, 0.1637], ["Ga", 0.5, 0.3333, 0.1637], ["Ga", 0.6667, 0.6667, 0.1637], ["Ga", 0.8333, 1.0, 0.1637], ["Ga", 0.6667, 0.1667, 0.1637], ["Ga", 0.8333, 0.5, 0.1637], ["Ga", 0.0, 0.8333, 0.1637], ["Ga", 1.0, 0.3333, 0.1637], ["N", 0.0, 0.5, 0.1772], ["N", 0.1667, 0.8333, 0.1772], ["N", 0.0, 0.0, 0.1772], ["N", 0.1667, 0.3333, 0.1772], ["N", 0.3333, 0.6667, 0.1772], ["N", 0.3333, 0.1667, 0.1772], ["N", 0.5, 0.5, 0.1772], ["N", 0.6667, 0.8333, 0.1772], ["N", 0.5, 0.0, 0.1772], ["N", 0.6667, 0.3333, 0.1772], ["N", 0.8333, 0.6667, 0.1772], ["N", 0.8333, 0.1667, 0.1772], ["Ga", 0.0, 0.5, 0.2183], ["Ga", 0.1667, 0.8333, 0.2183], ["Ga", 0.0, 0.0, 0.2183], ["Ga", 0.1667, 0.3333, 0.2183], ["Ga", 0.3333, 0.6667, 0.2183], ["Ga", 0.3333, 0.1667, 0.2183], ["Ga", 0.5, 0.5, 0.2183], ["Ga", 0.6667, 0.8333, 0.2183], ["Ga", 0.5, 0.0, 0.2183], ["Ga", 0.6667, 0.3333, 0.2183], ["Ga", 0.8333, 0.6667, 0.2183], ["Ga", 0.8333, 0.1667, 0.2183], ["N", 0.1667, 0.6667, 0.2317], ["N", 0.3333, 1.0, 0.2317], ["N", 0.1667, 0.1667, 0.2317], ["N", 0.3333, 0.5, 0.2317], ["N", 0.5, 0.8333, 0.2317], ["N", 0.5, 0.3333, 0.2317], ["N", 0.6667, 0.6667, 0.2317], ["N", 0.8333, 1.0, 0.2317], ["N", 0.6667, 0.1667, 0.2317], ["N", 0.8333, 0.5, 0.2317], ["N", 0.0, 0.8333, 0.2317], ["N", 1.0, 0.3333, 0.2317], ["H", 0.3333, 1.0, 0.2532], ["H", 0.1667, 0.1667, 0.2532], ["H", 0.3333, 0.5, 0.2532], ["H", 0.5, 0.8333, 0.2532], ["H", 0.6667, 0.6667, 0.2532], ["H", 0.6667, 0.1667, 0.2532], ["H", 0.8333, 0.5, 0.2532], ["H", 0.0, 0.8333, 0.2532], ["H", 1.0, 0.3333, 0.2532], ["N", 0.5161, 0.6678, 0.9077], ["Y", 0.6567, 0.236, 0.7727], ["Y", 0.5229, 0.3375, 0.7127], ["O", 0.1651, 0.3641, 0.9586], ["Y", 0.7869, 0.1236, 0.8592], ["O", 0.3294, 0.1674, 0.6285], ["Hf", 0.6645, 0.649, 0.9345], ["N", 0.7563, 0.76, 0.7567], ["O", 0.8482, 0.1819, 0.628], ["O", 0.7489, 0.2357, 0.7311], ["N", 0.4465, 0.9456, 0.9109], ["O", 0.1659, 0.6444, 0.7266], ["O", 0.7978, 0.1323, 0.9053], ["Hf", 0.3457, 0.0289, 0.657], ["Y", 0.5213, 0.3329, 0.8271], ["O", 0.6028, 0.2715, 0.8631], ["O", 0.4919, 0.5136, 0.6277], ["N", 0.6182, 0.557, 0.8504], ["Hf", 0.4084, 0.3122, 0.9319], ["N", 0.2559, 0.8448, 0.7975], ["O", 0.1857, 0.5315, 0.9092], ["Y", 0.1774, 0.6425, 0.7734], ["N", 0.004, 0.3154, 0.8543], ["Hf", 0.3498, 0.9856, 0.942], ["O", 0.5788, 0.4418, 0.9095], ["N", 0.9897, 0.6799, 0.6819], ["O", 0.032, 0.5197, 0.6297], ["O", 0.9403, 0.5473, 0.8455], ["Y", 0.3467, 0.3426, 0.6526], ["Y", 0.7335, 0.7745, 0.831], ["O", 0.8462, 0.351, 0.6774], ["O", 0.9082, 0.7741, 0.8093], ["Y", 0.4043, 0.7721, 0.8827], ["O", 0.9358, 0.0869, 0.736], ["O", 0.8274, 0.6754, 0.9083], ["O", 0.4598, 0.1614, 0.7433], ["O", 0.8328, 0.8319, 0.6754], ["Y", 0.8084, 0.6006, 0.7763], ["O", 0.2131, 0.0144, 0.8523], ["Hf", 0.3262, 0.5493, 0.9389], ["O", 0.6086, 0.5187, 0.6789], ["O", 0.9892, 0.154, 0.6783], ["Hf", 0.9946, 0.8322, 0.6534], ["O", 0.316, 0.3254, 0.7043], ["O", 0.5221, 0.0423, 0.9646], ["O", 0.3514, 0.1248, 0.9126], ["O", 0.8256, 0.1589, 0.9616], ["O", 0.1998, 0.7311, 0.8672], ["O", 0.9843, 0.9746, 0.6269], ["Y", 0.2843, 0.5219, 0.7151], ["O", 0.6372, 0.8311, 0.6291], ["Y", 0.6705, 0.1804, 0.6518], ["Y", 0.1069, 0.7982, 0.8338], ["Y", 0.1984, 0.6888, 0.6581], ["N", 0.9394, 0.4975, 0.7708], ["Y", 0.3549, 0.5333, 0.8137], ["O", 0.1627, 0.5257, 0.8109], ["Y", 0.7439, 0.6945, 0.7122], ["N", 0.1134, 0.9625, 0.742], ["O", 0.7475, 0.1794, 0.8093], ["O", 0.1275, 0.0918, 0.7981], ["O", 0.3466, 0.1631, 0.9633], ["O", 0.4832, 0.0135, 0.6289], ["Y", 0.9657, 0.3208, 0.9317], ["O", 0.3449, 0.5784, 0.7635], ["O", 0.0504, 0.3679, 0.7109], ["N", 0.3487, 0.7114, 0.9594], ["Y", 0.0431, 0.3575, 0.6559], ["Y", 0.5304, 0.668, 0.6616], ["O", 0.5308, 0.9533, 0.8534], ["Y", 0.9504, 0.9587, 0.7701], ["Hf", 0.4557, 0.5093, 0.879], ["Y", 0.7871, 0.5057, 0.6577], ["O", 0.6906, 0.8245, 0.9582], ["O", 0.306, 0.3611, 0.9053], ["Y", 0.9384, 0.3916, 0.8144], ["O", 0.1563, 0.8403, 0.9583], ["N", 0.2911, 0.5506, 0.6676], ["Y", 0.8262, 0.9947, 0.6504], ["O", 0.683, 0.3484, 0.6263], ["O", 0.6314, 0.4123, 0.7885], ["Y", 0.9793, 0.6502, 0.9356], ["N", 0.5017, 0.1846, 0.6803], ["O", 0.5316, 0.6855, 0.7116], ["N", 0.4846, 0.495, 0.9579], ["O", 0.6993, 0.0428, 0.6859], ["Y", 0.5572, 0.7626, 0.7577], ["O", 0.1572, 0.9932, 0.6778], ["O", 0.8132, 0.6428, 0.9624], ["Y", 0.2817, 0.0447, 0.7777], ["Y", 0.4195, 0.0691, 0.8746], ["Y", 0.649, 0.9863, 0.936], ["Y", 0.1546, 0.83, 0.7124], ["Y", 0.7579, 0.4929, 0.8782], ["O", 0.8574, 0.6757, 0.6274], ["Y", 0.4947, 0.9443, 0.808], ["O", 0.1729, 0.8458, 0.6304], ["O", 0.5482, 0.7579, 0.8066], ["O", 0.3286, 0.3376, 0.8328], ["Y", 0.123, 0.1192, 0.7098], ["Y", 0.5214, 0.0307, 0.7147], ["O", 0.8696, 0.9892, 0.8454], ["Hf", 0.8696, 0.1787, 0.7104], ["O", 0.7395, 0.5054, 0.7287], ["O", 0.4738, 0.1348, 0.804], ["N", 0.3399, 0.8818, 0.6855], ["O", 0.3412, 0.5761, 0.8582], ["Hf", 0.0828, 0.5117, 0.8721], ["O", 0.1714, 0.3162, 0.6274], ["O", 0.9663, 0.4803, 0.9609], ["Y", 0.1161, 0.1435, 0.8409], ["O", 0.5474, 0.9576, 0.7589], ["O", 0.9297, 0.4757, 0.902], ["Y", 0.9296, 0.4808, 0.722]]}, "structure_after_r2scan": {"lattice_angstrom": [[9.567, 5.524, 0.0], [-9.567, 5.524, 0.0], [0.0, 0.0, 47.594]], "sites_fractional": [["Ga", 0.002, 0.501, 0.5915], ["Ga", 0.1687, 0.8379, 0.5906], ["Ga", 0.001, 0.9992, 0.5891], ["Ga", 0.1661, 0.3292, 0.5899], ["Ga", 0.3334, 0.6655, 0.5823], ["Ga", 0.3332, 0.1676, 0.5903], ["Ga", 0.5026, 0.5023, 0.5901], ["Ga", 0.6638, 0.8313, 0.5911], ["Ga", 0.498, 0.0028, 0.5906], ["Ga", 0.6687, 0.3366, 0.5889], ["Ga", 0.8369, 0.668, 0.5895], ["Ga", 0.8366, 0.1699, 0.5893], ["N", 0.1675, 0.67, 0.5765], ["N", 0.3332, 0.0014, 0.5761], ["N", 0.1667, 0.1649, 0.5756], ["N", 0.3331, 0.4984, 0.5756], ["N", 0.4999, 0.8359, 0.5763], ["N", 0.5002, 0.335, 0.5762], ["N", 0.669, 0.6687, 0.5766], ["N", 0.8314, 0.9988, 0.5767], ["N", 0.667, 0.1664, 0.5764], ["N", 0.8381, 0.5022, 0.5759], ["N", 0.003, 0.8336, 0.5757], ["N", 0.003, 0.3363, 0.5762], ["Ga", 0.1645, 0.6672, 0.5347], ["Ga", 0.3331, 0.0004, 0.5354], ["Ga", 0.1668, 0.166, 0.5351], ["Ga", 0.3332, 0.4976, 0.5343], ["Ga", 0.5022, 0.836, 0.5346], ["Ga", 0.4998, 0.3332, 0.5354], ["Ga", 0.6674, 0.6671, 0.5355], ["Ga", 0.8332, 0.9999, 0.5356], ["Ga", 0.6668, 0.1667, 0.5354], ["Ga", 0.8342, 0.5004, 0.5353], ["Ga", 0.0004, 0.8334, 0.5351], ["Ga", 0.0004, 0.334, 0.5354], ["N", 0.0, 0.5, 0.5215], ["N", 0.1667, 0.8333, 0.5215], ["N", 0.0, 0.0, 0.5215], ["N", 0.1667, 0.3333, 0.5215], ["N", 0.3333, 0.6667, 0.5215], ["N", 0.3333, 0.1667, 0.5215], ["N", 0.5, 0.5, 0.5215], ["N", 0.6667, 0.8333, 0.5215], ["N", 0.5, 0.0, 0.5215], ["N", 0.6667, 0.3333, 0.5215], ["N", 0.8333, 0.6667, 0.5215], ["N", 0.8333, 0.1667, 0.5215], ["Ga", 0.0, 0.5, 0.4804], ["Ga", 0.1667, 0.8333, 0.4804], ["Ga", 0.0, 0.0, 0.4804], ["Ga", 0.1667, 0.3333, 0.4804], ["Ga", 0.3333, 0.6667, 0.4804], ["Ga", 0.3333, 0.1667, 0.4804], ["Ga", 0.5, 0.5, 0.4804], ["Ga", 0.6667, 0.8333, 0.4804], ["Ga", 0.5, 0.0, 0.4804], ["Ga", 0.6667, 0.3333, 0.4804], ["Ga", 0.8333, 0.6667, 0.4804], ["Ga", 0.8333, 0.1667, 0.4804], ["N", 0.1667, 0.6667, 0.4669], ["N", 0.3333, 1.0, 0.4669], ["N", 0.1667, 0.1667, 0.4669], ["N", 0.3333, 0.5, 0.4669], ["N", 0.5, 0.8333, 0.4669], ["N", 0.5, 0.3333, 0.4669], ["N", 0.6667, 0.6667, 0.4669], ["N", 0.8333, 1.0, 0.4669], ["N", 0.6667, 0.1667, 0.4669], ["N", 0.8333, 0.5, 0.4669], ["N", 0.0, 0.8333, 0.4669], ["N", 1.0, 0.3333, 0.4669], ["Ga", 0.1667, 0.6667, 0.4258], ["Ga", 0.3333, 1.0, 0.4258], ["Ga", 0.1667, 0.1667, 0.4258], ["Ga", 0.3333, 0.5, 0.4258], ["Ga", 0.5, 0.8333, 0.4258], ["Ga", 0.5, 0.3333, 0.4258], ["Ga", 0.6667, 0.6667, 0.4258], ["Ga", 0.8333, 1.0, 0.4258], ["Ga", 0.6667, 0.1667, 0.4258], ["Ga", 0.8333, 0.5, 0.4258], ["Ga", 0.0, 0.8333, 0.4258], ["Ga", 1.0, 0.3333, 0.4258], ["N", 0.0, 0.5, 0.4124], ["N", 0.1667, 0.8333, 0.4124], ["N", 0.0, 0.0, 0.4124], ["N", 0.1667, 0.3333, 0.4124], ["N", 0.3333, 0.6667, 0.4124], ["N", 0.3333, 0.1667, 0.4124], ["N", 0.5, 0.5, 0.4124], ["N", 0.6667, 0.8333, 0.4124], ["N", 0.5, 0.0, 0.4124], ["N", 0.6667, 0.3333, 0.4124], ["N", 0.8333, 0.6667, 0.4124], ["N", 0.8333, 0.1667, 0.4124], ["Ga", 0.0, 0.5, 0.3712], ["Ga", 0.1667, 0.8333, 0.3712], ["Ga", 0.0, 0.0, 0.3712], ["Ga", 0.1667, 0.3333, 0.3712], ["Ga", 0.3333, 0.6667, 0.3712], ["Ga", 0.3333, 0.1667, 0.3712], ["Ga", 0.5, 0.5, 0.3712], ["Ga", 0.6667, 0.8333, 0.3712], ["Ga", 0.5, 0.0, 0.3712], ["Ga", 0.6667, 0.3333, 0.3712], ["Ga", 0.8333, 0.6667, 0.3712], ["Ga", 0.8333, 0.1667, 0.3712], ["N", 0.1667, 0.6667, 0.3578], ["N", 0.3333, 1.0, 0.3578], ["N", 0.1667, 0.1667, 0.3578], ["N", 0.3333, 0.5, 0.3578], ["N", 0.5, 0.8333, 0.3578], ["N", 0.5, 0.3333, 0.3578], ["N", 0.6667, 0.6667, 0.3578], ["N", 0.8333, 1.0, 0.3578], ["N", 0.6667, 0.1667, 0.3578], ["N", 0.8333, 0.5, 0.3578], ["N", 0.0, 0.8333, 0.3578], ["N", 1.0, 0.3333, 0.3578], ["H", 0.3333, 1.0, 0.3364], ["H", 0.1667, 0.1667, 0.3364], ["H", 0.3333, 0.5, 0.3364], ["H", 0.5, 0.8333, 0.3364], ["H", 0.6667, 0.6667, 0.3364], ["H", 0.6667, 0.1667, 0.3364], ["H", 0.8333, 0.5, 0.3364], ["H", 0.0, 0.8333, 0.3364], ["H", 1.0, 0.3333, 0.3364], ["Ga", 0.9979, 0.4957, 0.9987], ["Ga", 0.1643, 0.8289, 0.9979], ["Ga", 0.9992, 0.9997, 0.0061], ["Ga", 0.1666, 0.3401, 0.9971], ["Ga", 0.3352, 0.6733, 0.9971], ["Ga", 0.3344, 0.1644, 0.0008], ["Ga", 0.4944, 0.4991, 0.997], ["Ga", 0.6661, 0.8265, 0.9972], ["Ga", 0.5023, 0.0005, 0.0018], ["Ga", 0.6666, 0.3332, 0.0071], ["Ga", 0.8259, 0.6612, 0.0001], ["Ga", 0.8337, 0.1665, 0.9993], ["N", 0.1621, 0.6647, 0.0127], ["N", 0.3297, 0.9947, 0.0136], ["N", 0.1671, 0.1698, 0.0123], ["N", 0.3316, 0.5011, 0.0129], ["N", 0.507, 0.8362, 0.0133], ["N", 0.499, 0.334, 0.0137], ["N", 0.6619, 0.6625, 0.0132], ["N", 0.8305, 0.9965, 0.0131], ["N", 0.6694, 0.168, 0.0148], ["N", 0.834, 0.4999, 0.0143], ["N", 0.9979, 0.8306, 0.0126], ["N", 0.9993, 0.3314, 0.0132], ["Ga", 0.1668, 0.6663, 0.0535], ["Ga", 0.3323, 0.9982, 0.0544], ["Ga", 0.168, 0.1697, 0.0545], ["Ga", 0.3331, 0.5008, 0.0533], ["Ga", 0.5007, 0.8323, 0.0539], ["Ga", 0.4989, 0.3348, 0.055], ["Ga", 0.6649, 0.6661, 0.0538], ["Ga", 0.8304, 0.9988, 0.0546], ["Ga", 0.6672, 0.1656, 0.0555], ["Ga", 0.8356, 0.5015, 0.0552], ["Ga", 0.0004, 0.8314, 0.0546], ["Ga", 0.0008, 0.3337, 0.0539], ["N", 0.0, 0.5, 0.068], ["N", 0.1667, 0.8333, 0.068], ["N", 0.0, 0.0, 0.068], ["N", 0.1667, 0.3333, 0.068], ["N", 0.3333, 0.6667, 0.068], ["N", 0.3333, 0.1667, 0.068], ["N", 0.5, 0.5, 0.068], ["N", 0.6667, 0.8333, 0.068], ["N", 0.5, 0.0, 0.068], ["N", 0.6667, 0.3333, 0.068], ["N", 0.8333, 0.6667, 0.068], ["N", 0.8333, 0.1667, 0.068], ["Ga", 0.0, 0.5, 0.1091], ["Ga", 0.1667, 0.8333, 0.1091], ["Ga", 0.0, 0.0, 0.1091], ["Ga", 0.1667, 0.3333, 0.1091], ["Ga", 0.3333, 0.6667, 0.1091], ["Ga", 0.3333, 0.1667, 0.1091], ["Ga", 0.5, 0.5, 0.1091], ["Ga", 0.6667, 0.8333, 0.1091], ["Ga", 0.5, 0.0, 0.1091], ["Ga", 0.6667, 0.3333, 0.1091], ["Ga", 0.8333, 0.6667, 0.1091], ["Ga", 0.8333, 0.1667, 0.1091], ["N", 0.1667, 0.6667, 0.1226], ["N", 0.3333, 1.0, 0.1226], ["N", 0.1667, 0.1667, 0.1226], ["N", 0.3333, 0.5, 0.1226], ["N", 0.5, 0.8333, 0.1226], ["N", 0.5, 0.3333, 0.1226], ["N", 0.6667, 0.6667, 0.1226], ["N", 0.8333, 1.0, 0.1226], ["N", 0.6667, 0.1667, 0.1226], ["N", 0.8333, 0.5, 0.1226], ["N", 0.0, 0.8333, 0.1226], ["N", 1.0, 0.3333, 0.1226], ["Ga", 0.1667, 0.6667, 0.1637], ["Ga", 0.3333, 1.0, 0.1637], ["Ga", 0.1667, 0.1667, 0.1637], ["Ga", 0.3333, 0.5, 0.1637], ["Ga", 0.5, 0.8333, 0.1637], ["Ga", 0.5, 0.3333, 0.1637], ["Ga", 0.6667, 0.6667, 0.1637], ["Ga", 0.8333, 1.0, 0.1637], ["Ga", 0.6667, 0.1667, 0.1637], ["Ga", 0.8333, 0.5, 0.1637], ["Ga", 0.0, 0.8333, 0.1637], ["Ga", 1.0, 0.3333, 0.1637], ["N", 0.0, 0.5, 0.1772], ["N", 0.1667, 0.8333, 0.1772], ["N", 0.0, 0.0, 0.1772], ["N", 0.1667, 0.3333, 0.1772], ["N", 0.3333, 0.6667, 0.1772], ["N", 0.3333, 0.1667, 0.1772], ["N", 0.5, 0.5, 0.1772], ["N", 0.6667, 0.8333, 0.1772], ["N", 0.5, 0.0, 0.1772], ["N", 0.6667, 0.3333, 0.1772], ["N", 0.8333, 0.6667, 0.1772], ["N", 0.8333, 0.1667, 0.1772], ["Ga", 0.0, 0.5, 0.2183], ["Ga", 0.1667, 0.8333, 0.2183], ["Ga", 0.0, 0.0, 0.2183], ["Ga", 0.1667, 0.3333, 0.2183], ["Ga", 0.3333, 0.6667, 0.2183], ["Ga", 0.3333, 0.1667, 0.2183], ["Ga", 0.5, 0.5, 0.2183], ["Ga", 0.6667, 0.8333, 0.2183], ["Ga", 0.5, 0.0, 0.2183], ["Ga", 0.6667, 0.3333, 0.2183], ["Ga", 0.8333, 0.6667, 0.2183], ["Ga", 0.8333, 0.1667, 0.2183], ["N", 0.1667, 0.6667, 0.2317], ["N", 0.3333, 1.0, 0.2317], ["N", 0.1667, 0.1667, 0.2317], ["N", 0.3333, 0.5, 0.2317], ["N", 0.5, 0.8333, 0.2317], ["N", 0.5, 0.3333, 0.2317], ["N", 0.6667, 0.6667, 0.2317], ["N", 0.8333, 1.0, 0.2317], ["N", 0.6667, 0.1667, 0.2317], ["N", 0.8333, 0.5, 0.2317], ["N", 0.0, 0.8333, 0.2317], ["N", 1.0, 0.3333, 0.2317], ["H", 0.3333, 1.0, 0.2532], ["H", 0.1667, 0.1667, 0.2532], ["H", 0.3333, 0.5, 0.2532], ["H", 0.5, 0.8333, 0.2532], ["H", 0.6667, 0.6667, 0.2532], ["H", 0.6667, 0.1667, 0.2532], ["H", 0.8333, 0.5, 0.2532], ["H", 0.0, 0.8333, 0.2532], ["H", 1.0, 0.3333, 0.2532], ["N", 0.5119, 0.6582, 0.9075], ["Y", 0.6545, 0.2256, 0.7729], ["Y", 0.5221, 0.3315, 0.7135], ["O", 0.163, 0.3591, 0.9585], ["Y", 0.7848, 0.1166, 0.8595], ["O", 0.3321, 0.1669, 0.6288], ["Hf", 0.6614, 0.6419, 0.9338], ["N", 0.757, 0.7546, 0.7564], ["O", 0.8486, 0.1777, 0.6282], ["O", 0.7505, 0.2314, 0.7312], ["N", 0.4455, 0.9383, 0.9107], ["O", 0.1646, 0.638, 0.7269], ["O", 0.797, 0.1253, 0.9055], ["Hf", 0.3477, 0.0262, 0.6575], ["Y", 0.5219, 0.3242, 0.8272], ["O", 0.6042, 0.2636, 0.8629], ["O", 0.4905, 0.511, 0.6279], ["N", 0.6198, 0.549, 0.8501], ["Hf", 0.4069, 0.3052, 0.9309], ["N", 0.2542, 0.8349, 0.7976], ["O", 0.1855, 0.5273, 0.9086], ["Y", 0.1761, 0.6326, 0.7737], ["N", 0.9999, 0.3091, 0.855], ["Hf", 0.3498, 0.981, 0.9413], ["O", 0.578, 0.4351, 0.9091], ["N", 0.9927, 0.678, 0.6819], ["O", 0.0368, 0.5167, 0.6294], ["O", 0.9369, 0.5378, 0.8452], ["Y", 0.3479, 0.3402, 0.6536], ["Y", 0.7326, 0.7692, 0.8315], ["O", 0.849, 0.351, 0.6773], ["O", 0.9058, 0.7687, 0.8093], ["Y", 0.3992, 0.7619, 0.8825], ["O", 0.9379, 0.082, 0.7372], ["O", 0.8259, 0.6691, 0.908], ["O", 0.4594, 0.1531, 0.7434], ["O", 0.8357, 0.8292, 0.6758], ["Y", 0.8028, 0.5916, 0.7768], ["O", 0.2095, 0.004, 0.8527], ["Hf", 0.3255, 0.5447, 0.9383], ["O", 0.6025, 0.5125, 0.6791], ["O", 0.9908, 0.151, 0.679], ["Hf", 0.9972, 0.8305, 0.654], ["O", 0.316, 0.3204, 0.7047], ["O", 0.5216, 0.0373, 0.9641], ["O", 0.3542, 0.1197, 0.9119], ["O", 0.8247, 0.1522, 0.9616], ["O", 0.1952, 0.72, 0.8665], ["O", 0.9837, 0.9717, 0.6271], ["Y", 0.2842, 0.5163, 0.7158], ["O", 0.6381, 0.8285, 0.6294], ["Y", 0.6734, 0.1795, 0.6526], ["Y", 0.1031, 0.7901, 0.8337], ["Y", 0.1975, 0.6842, 0.6589], ["N", 0.9371, 0.4932, 0.7715], ["Y", 0.3593, 0.5243, 0.8125], ["O", 0.1619, 0.5025, 0.8086], ["Y", 0.7429, 0.6893, 0.7123], ["N", 0.1156, 0.9573, 0.7425], ["O", 0.747, 0.1716, 0.8094], ["O", 0.1306, 0.0867, 0.7989], ["O", 0.3467, 0.1585, 0.9631], ["O", 0.4867, 0.0139, 0.629], ["Y", 0.9626, 0.3132, 0.9314], ["O", 0.3486, 0.5738, 0.7628], ["O", 0.0502, 0.3622, 0.7122], ["N", 0.3479, 0.7052, 0.9594], ["Y", 0.045, 0.3544, 0.6564], ["Y", 0.5282, 0.665, 0.6623], ["O", 0.5305, 0.9457, 0.8535], ["Y", 0.9524, 0.9499, 0.7707], ["Hf", 0.4518, 0.4982, 0.8774], ["Y", 0.7861, 0.5038, 0.6586], ["O", 0.6894, 0.8178, 0.9583], ["O", 0.3026, 0.3539, 0.9051], ["Y", 0.9379, 0.3813, 0.8142], ["O", 0.1551, 0.836, 0.9582], ["N", 0.2885, 0.5437, 0.6679], ["Y", 0.8266, 0.9915, 0.6514], ["O", 0.6865, 0.3478, 0.6267], ["O", 0.624, 0.4013, 0.7878], ["Y", 0.9765, 0.6449, 0.9352], ["N", 0.504, 0.181, 0.6807], ["O", 0.5327, 0.6839, 0.7114], ["N", 0.4823, 0.4879, 0.9576], ["O", 0.702, 0.0405, 0.6861], ["Y", 0.5598, 0.7592, 0.7577], ["O", 0.1597, 0.9916, 0.6779], ["O", 0.8119, 0.6381, 0.9623], ["Y", 0.2823, 0.0371, 0.7782], ["Y", 0.4192, 0.0601, 0.8737], ["Y", 0.6477, 0.9785, 0.9355], ["Y", 0.1564, 0.825, 0.7131], ["Y", 0.7549, 0.4851, 0.878], ["O", 0.8592, 0.6726, 0.6278], ["Y", 0.494, 0.9348, 0.8082], ["O", 0.1752, 0.8431, 0.6303], ["O", 0.5502, 0.7519, 0.8061], ["O", 0.3326, 0.333, 0.8368], ["Y", 0.1243, 0.1137, 0.7107], ["Y", 0.5236, 0.0256, 0.7148], ["O", 0.8703, 0.9839, 0.846], ["Hf", 0.8723, 0.1732, 0.7114], ["O", 0.7391, 0.5001, 0.7283], ["O", 0.4728, 0.1254, 0.8047], ["N", 0.341, 0.8781, 0.6855], ["O", 0.3553, 0.58, 0.8559], ["Hf", 0.0727, 0.5031, 0.8725], ["O", 0.1717, 0.3123, 0.6276], ["O", 0.9638, 0.4751, 0.9609], ["Y", 0.1156, 0.1354, 0.8418], ["O", 0.5504, 0.955, 0.7592], ["O", 0.9242, 0.4672, 0.9027], ["Y", 0.9281, 0.4742, 0.7227]]}, "definitions": "The barrier for holes is the channel's valence edge less the insulator's, and that for electrons is the insulator's conduction edge less the channel's. By our own rule, the glass's valence edge passes over one filled level for every 20 anions, which in oxides usually puts it 0.2 to 0.7 eV under the highest, and with nitrogen can put it further. Its conduction edge passes over up to as many empty levels that are spread over fewer than ten atoms.", "run_times": ["r²SCAN and HSE06 on the channel's crystal (4 atoms): 11 s on 16 vCPUs (Intel Xeon).", "melt, quench and vibrations of the glass with PET-MAD, 6 runs (98 atoms): 1,075 to 2,296 s each on 4 vCPUs (AMD EPYC, Intel Xeon).", "r²SCAN relaxation of the glass in the DFT code, 6 runs (98 atoms): 139 to 633 s each on 16 vCPUs (Intel Xeon).", "levels of the glass in the DFT code, once with HSE06 and twice with dielectric-dependent PBE0, 6 runs (98 atoms): 383 to 895 s each on 16 vCPUs (Intel Xeon).", "melt and quench of the insulator on the channel with PET-MAD, 10 runs (282 atoms): 648 to 1,760 s each on 16 vCPUs (AMD EPYC, Intel Xeon).", "r²SCAN relaxation of the stack in the DFT code, 10 runs (372 atoms): 588 to 2,062 s each on 16 vCPUs (Intel Xeon)."]}